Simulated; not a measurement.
{"material": "amorphous Si₈₂P₁₈ oxide", "family": "silicate glasses and oxynitrides", "design": {"base": "Si", "second": "P", "second_percent": 18, "third": null, "third_percent": 0, "fourth": null, "fourth_percent": 0, "nitrogen": 0}, "nominal_atomic_percent": {"O": 67.64, "P": 5.83, "Si": 26.54}, "method": "The learned potential PET-MAD-S 1.6 cooled 6 melts of about 102 atoms (starting temperature 4400 to 4500 K) at 98 to 99 K/ps, with its pressure corrected to DFT's, to 45% of their starting temperature, and then to 300 K in a few ps. r²SCAN+rVV10 then relaxed each glass's atoms and volume at 0 K. Springs kept the hot anions from pairing. So fast a quench leaves more disorder than a real glass has, and the composition may really crystallise or unmix. VASP then calculated the cells in r²SCAN+rVV10 at one k-point, without spin. A learned potential proposes how the ions follow a strain or a field, and directions in which it slides are pinned. That can leave one cell's modulus a fifth too high. The moduli are Voigt's averages, an upper bound. Neighbours are counted within 1.32 times the cation's usual distance to its three nearest anions, and their means are over the cations. The mean bond length averages each kind of bond's median. The formation energy is from the elements' crystals and molecules, with no correction. The electrons' responses are plain r²SCAN's. The spectrum is of independent electrons on a finer mesh, with the empty bands raised by HSE06's shift. Tauc's line is fitted where α is 30,000 to 200,000 per cm, and no gap is given where it ends well below the cells' lowest transitions. The index is at 633 nm, from ε∞ in a finite field, with that spectrum's dispersion.", "check_against_measurements": {"summary": "Against measurements on dense films and bulk glasses of oxides and oxynitrides, this method's mean error, and its root-mean-square error in a change, were: density 1% low and 5% (45 cases); Young's modulus 18% low and 21% (29 cases); index 1% high and 3% (34 cases); dielectric constant κ 3% low and 37% (76 cases); Tauc gap 13% low and 23% (31 cases, and 1 with no value). Over amorphous materials of all sorts, they were 1% high and 2% for 50 bond lengths, and 1% high and 13% for 53 coordination numbers. No formation energy or thermal conductivity was compared.", "properties": {"density": {"bar": "met", "least_change_taken_as_resolved": "12%"}, "Young's modulus": {"bar": "missed, with an error in a change of 21% (23% among films), against a bar of 11% and 64% for predicting no change", "least_change_taken_as_resolved": "26%"}, "refractive index": {"bar": "missed, with an error in a change of 4.1% among films, against a bar of 3.5% and 19% for predicting no change", "least_change_taken_as_resolved": "7%"}, "dielectric constant κ": {"bar": "missed, with an error in a change of 37% (45% among films), against a bar of 15% and 90% for predicting no change", "least_change_taken_as_resolved": "57%"}, "Tauc gap": {"bar": "missed, with an error in a change of 23%, against a bar of 9% and 39% for predicting no change", "least_change_taken_as_resolved": "26%"}, "mean bond length": {"bar": "missed, with an error in a change of 2.7% among films, against a bar of 2% and 22% for predicting no change", "least_change_taken_as_resolved": "4%"}, "mean coordination number": {"bar": "missed, with an error in a change of 13% (15% among films), against a bar of 10% and 69% for predicting no change", "least_change_taken_as_resolved": "17%"}}}, "density_g_per_cm3": {"mean": 2.31, "standard_error": 0.031, "cells": 6}, "youngs_modulus_gpa": {"mean": 62.289, "standard_error": 3.444, "cells": 6}, "refractive_index": {"mean": 1.483, "standard_error": 0.009, "cells": 4}, "static_dielectric_constant": {"mean": 4.058, "standard_error": 0.072, "cells": 4}, "tauc_gap_ev": {"mean": 7.848, "standard_error": 0.088, "cells": 4}, "mean_coordination": {"mean": 4.025, "standard_error": 0.014, "cells": 6}, "mean_bond_length_angstrom": {"mean": 1.609, "standard_error": 0.002, "cells": 6}, "formation_energy_ev_per_atom": {"mean": -2.811, "standard_error": 0.006, "cells": 6}, "neighbours": {"O": {"P": {"number": 0.345, "median_distance_angstrom": 1.554}, "Si": {"number": 1.58, "median_distance_angstrom": 1.621}}, "P": {"O": {"number": 3.972, "median_distance_angstrom": 1.554}}, "Si": {"O": {"number": 4.037, "median_distance_angstrom": 1.621}}}, "spectrum": {"note": "Near and below the gap it includes the defect states that so fast a quench leaves.", "photon_energy_ev": [6.8, 7.3, 7.8, 8.3, 8.8, 9.3, 9.8, 10.3, 10.8], "epsilon_2": [0.007, 0.021, 0.047, 0.083, 0.174, 0.354, 0.669, 1.03, 1.451]}, "notes_on_the_results": {"remarks": ["HSE06's highest filled and lowest empty levels at Γ, which may be a defect's, lie 6.64, 6.23, 6.23, 5.70 eV apart in the cells. It puts the six levels on each side of the gap 1.14 eV further apart, on average, than r²SCAN does.", "Tauc's line is fitted to the cells' mean r²SCAN spectrum of independent electrons, raised by that much, where α is 30,000 to 200,000 cm⁻¹. α first reaches 10,000 cm⁻¹ at 7.75 eV and 100,000 cm⁻¹ at 9.35 eV.", "The cells' own indices are 1.505, 1.479, 1.461, 1.488, and those cells' mean density is 2.325 g/cm³."]}, "run_times": ["melt and quench on the learned potential PET-MAD-S 1.6, 6 runs (102 atoms): 7,187 to 7,778 s each on 4 vCPUs (AMD EPYC).", "r²SCAN+rVV10 relaxation in VASP, 6 runs (102 atoms): 231 to 1,124 s each on 16 vCPUs (AMD EPYC, Intel Xeon).", "r²SCAN response to a field in VASP, 4 runs (102 atoms): 877 to 1,546 s each on 16 vCPUs (AMD EPYC, Intel Xeon).", "r²SCAN+rVV10 force constants in VASP, 4 runs (102 atoms): 403 to 863 s each on 16 vCPUs (AMD EPYC, Intel Xeon).", "r²SCAN+rVV10 elastic constants in VASP, 6 runs (102 atoms): 722 to 1,436 s each on 16 vCPUs (AMD EPYC, Intel Xeon).", "HSE06 levels in VASP, 4 runs (102 atoms): 115 to 156 s each on 16 vCPUs (AMD EPYC, Intel Xeon).", "r²SCAN optical spectrum in VASP, 4 runs (102 atoms): 301 to 840 s each on 16 vCPUs (AMD EPYC, Intel Xeon).", "r²SCAN response to a field in VASP (again, by damped steps, as the Born charges had missed their sum rule), 2 runs (102 atoms): 1,224 to 1,338 s each on 16 vCPUs (Intel Xeon)."]}